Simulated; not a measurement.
{"formula": "La2ZnTiO6", "space_group": "P2_1/c", "property": "lattice thermal conductivity", "of": {"temperature_K": 300}, "method": {"name": "the phonons' Boltzmann equation with three-phonon, four-phonon and isotope scattering, and wave-like tunnelling between branches, on forces from r²SCAN", "program": "The DFT code, phono3py 4.13 and FourPhonon 1.3, with our own scripts for the force constants", "known_error": "In our test of r²SCAN near 300 K on 44 crystals that are bonded in three dimensions, it lay typically 13% above single crystals' measured values and 50% above polycrystals', and one in ten was off by a factor of 2."}, "notes": ["The conductivity is a mean over directions, for the perfect lattice as it is at 0 K, whether or not that survives to this temperature.", "The force constants were fitted to the forces in 70 randomly displaced supercells, with Born charges found by perturbation theory with r²SCAN.", "The strongest bonds set the cubic forces' share, which says little of a loosely held atom.", "The carriers' medians are weighted by the heat that each mode carries, and that of the free path needn't be the product of the other two. These medians follow whichever modes still carry the heat, so more scattering can raise them.", "Branches are counted from the lowest at each wavevector.", "The phonons' mesh has 315 wavevectors, and a listed mode's share of the heat is that of all its equivalent wavevectors together. The modes nearest Γ also stand for the longer waves that the mesh misses, so their shares, and those of the lowest frequencies, depend on the mesh.", "Tunnelling between branches is in the conductivity, and is left out of the shares of the heat and of the medians.", "The grains' walls are taken to scatter every phonon. The values by axis within one grain have the bulk crystal's tunnelling.", "Wavevectors q are in the reciprocal axes of the conventional cell.", "The remaining notes are on the crystal's structure and ground state.", "In a wide-gap oxide of Ti, V, Nb, Ta, Mo or W, the gap in r²SCAN is typically 0 to 15% below the measured edge of absorption, by our tests."], "values": {"conductivity_W_per_m_K": 3.2, "conductivity_by_axis_W_per_m_K": {"a": 3.5, "b": 2.7, "c": 3.5}, "principal_conductivities_W_per_m_K": [2.7, 3.2, 3.6], "isotopically_pure_conductivity_W_per_m_K": 3.2, "conductivity_in_100_nm_grains_W_per_m_K": 2.3, "conductivity_by_axis_within_one_100_nm_grain_W_per_m_K": {"a": 2.5, "b": 2.0, "c": 2.5}, "frequency_below_which_heat_is_carried_in_100_nm_grains_cm-1": {"50%": 66, "90%": 224}, "percent_of_heat_by_the_lowest_three_branches_in_100_nm_grains": 65, "lattice_thermal_diffusivity_mm2_per_s": 1.2, "isochoric_heat_capacity_MJ_per_m3_K": 2.74, "heat_carriers": {"median_free_path_nm": 31, "median_speed_km_per_s": 2.9, "median_lifetime_ps": 9.9, "percent_of_heat_capacity_that_carries_half_the_heat": 0.4}, "frequency_below_which_heat_is_carried_cm-1": {"50%": 53, "90%": 176}, "percent_of_heat_by_frequency_cm-1": {"0 to 50": 35, "50 to 100": 45, "100 to 150": 6, "150 to 200": 6, "200 to 250": 2, "250 to 300": 1, "over 300": 4}, "percent_of_heat_by_branch": {"1": 21, "2": 29, "3": 26, "4": 2, "5": 2, "6": 1, "7 to 60": 20}, "modes_that_carry_the_most_heat": [{"branch": 3, "at": "q = (1/9, 0, −1/5)", "equivalent_wavevectors": 2, "frequency_cm-1": 50, "speed_km_per_s": 6.3, "lifetime_ps": 28, "percent_of_heat": 7.2}, {"branch": 3, "at": "q = (1/9, 0, 0)", "equivalent_wavevectors": 2, "frequency_cm-1": 53, "speed_km_per_s": 6.1, "lifetime_ps": 23, "percent_of_heat": 5.9}, {"branch": 2, "at": "q = (0, 1/7, 0)", "equivalent_wavevectors": 2, "frequency_cm-1": 32, "speed_km_per_s": 3.5, "lifetime_ps": 44, "percent_of_heat": 4.4}, {"branch": 3, "at": "q = (0, 0, 1/5)", "equivalent_wavevectors": 2, "frequency_cm-1": 51, "speed_km_per_s": 5.9, "lifetime_ps": 11, "percent_of_heat": 2.8}, {"branch": 1, "at": "q = (0, 0, 1/5)", "equivalent_wavevectors": 2, "frequency_cm-1": 30, "speed_km_per_s": 3.4, "lifetime_ps": 33, "percent_of_heat": 2.7}, {"branch": 2, "at": "q = (0, 0, 1/5)", "equivalent_wavevectors": 2, "frequency_cm-1": 31, "speed_km_per_s": 3.4, "lifetime_ps": 30, "percent_of_heat": 2.4}, {"branch": 2, "at": "q = (1/9, 1/7, 0)", "equivalent_wavevectors": 4, "frequency_cm-1": 38, "speed_km_per_s": 3.1, "lifetime_ps": 19, "percent_of_heat": 2.3}, {"branch": 2, "at": "q = (1/9, 1/7, −1/5)", "equivalent_wavevectors": 4, "frequency_cm-1": 38, "speed_km_per_s": 3.3, "lifetime_ps": 16, "percent_of_heat": 2.2}], "heat_capacity_weighted_anharmonic_linewidth_percent_of_frequency": 3.8, "cubic_forces_at_classical_thermal_displacements_percent_of_harmonic": 15, "four_phonon_percent_of_heat_carrying_phonons_scattering": 6, "tunnelling_percent_of_conductivity": 16}, "structure": {"cell": {"a": 5.568, "b": 5.629, "c": 9.651, "beta": 125.17}, "sites": [["La", "4e", 0.2572, 0.0387, 0.7492], ["Zn", "2a", 0, 0, 0], ["Ti", "2d", 0.5, 0, 0.5], ["O", "4e", 0.1773, 0.0205, 0.2588], ["O", "4e", 0.2628, 0.7023, 0.0421], ["O", "4e", 0.3433, 0.2192, 0.0446]], "relaxed_in": "r²SCAN", "starting_structure": "a measured one from the Crystallography Open Database"}, "ground_state": {"method": "r²SCAN", "program": "dft", "energy_above_hull_meV_per_atom": 0, "magnetic_order": "none"}, "notes_on_the_results": {"notes": ["The direction of the lowest principal value lies along b.", "The conductivity would be 5% higher without four-phonon scattering, and unchanged in the relaxation-time approximation.", "Our own correction for the longest sound waves, which phono3py's mesh samples poorly, gives 17% of the conductivity.", "Tunnelling isn't calculated again for the mean values without four-phonon scattering, with one isotope of each element and in grains, but is held at 0.51 W/(m K).", "By the fitted force constants, the lowest optical mode at Γ is 83 cm⁻¹, with 91% of its kinetic energy on La; and the lowest mode of the waves that double the cell, at q = (1/2, 1/2, 1/2), is 64 cm⁻¹, with 84% of its kinetic energy on La.", "A separate calculation of its harmonic spectrum, by frozen waves, found no imaginary mode at its own wavevectors."]}, "run_times": {"this_property": ["Drawing of randomly displaced supercells: 2 s on 4 vCPUs (AMD EPYC).", "r²SCAN single point, 74 runs: from 10 s (60 atoms, 6 k-points) to 36 s (100 atoms, 2×2×2 k-mesh) on 16 vCPUs (AMD EPYC), summing to 22 min.", "r²SCAN DFPT permittivity and Born charges with their ground state (20 atoms, 36 k-points, further k-points of its own for the field's response): 18 s on 16 vCPUs (AMD EPYC).", "phono3py and FourPhonon, phonon Boltzmann transport with three-phonon scattering and randomly sampled four-phonon processes, after a fit of force constants to given forces (20 atoms, 315 three-phonon q-points): 6.1 min on 16 vCPUs (AMD EPYC).", "Together these used 7.7 vCPU-hours."]}}